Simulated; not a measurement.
{"title": "On fluorinated monoclinic HfO₂(-111), with 18.3 F per nm², one Hf atom takes 2 C₂H₅ in exchange for the surface's halide", "sort": "ligand exchange", "process": "A model of a step in thermal atomic layer etching. Materials and reagents are varied systematically, so this pair needn't be a known or workable etch.", "surface": "fluorinated monoclinic HfO₂(-111), with 18.3 F per nm². The reacting atom is one of the top Hf atoms, chosen for its bonds to F. As prepared it has 5 F and 3 O as neighbours, of which 1 F is terminal. But the starting surface here is a rebuilt form that a search found, 1.19 eV below the prepared one in r²SCAN+rVV10, in which the Hf atom has already come out onto the surface, 6.3 Å from its site, and has 6 F as neighbours. An O and an F have also traded sites 8 Å from that atom, which gives 0.2 eV of that gain.", "notation": "Each energy is that of its equation's right side less the left, so it's negative where energy is released. What isn't in square brackets is a gas.", "series": [{"series": "On fluorides and fluorinated surfaces, a metal atom takes 2 C₂H₅ in exchange for the surface's halide", "what_changes": "the surface", "here": "fluorinated monoclinic HfO₂(-111), with 18.3 F per nm²"}, {"series": "On surfaces of HfO₂ that end in a halide, a metal atom takes 2 C₂H₅ in exchange for the surface's halide", "what_changes": "the face or the site", "here": "fluorinated monoclinic HfO₂(-111), with 18.3 F per nm²"}, {"series": "On fluorinated monoclinic HfO₂(-111), with 18.3 F per nm², one Hf atom takes 2 of an anionic ligand in exchange for the surface's halide", "what_changes": "the ligand", "here": "C₂H₅"}, {"series": "On fluorinated monoclinic HfO₂(-111), with 18.3 F per nm², one Hf atom takes one C₂H₅ after another", "what_changes": "their number", "here": 2}], "method": {"slab": "The slab was cut from the bulk crystal, with 3 trilayers, of which the lowest is held. Some of the top layer's O were each exchanged for two F, at places that were sought with the learned potential PET-MAD and ranked in r²SCAN+rVV10. That layer is an oxyfluoride, with about a quarter of the F below the surface. Its back has the same ending, which is held too. For this record DFT relaxed all but the 48 held atoms of the slab's 132 (Hf₃₆O₄₈F₄₈), in a periodic cell of 11.87 by 12.09 Å at 114° (1.31 nm²) that is 30 Å high.", "dft": "Plane-wave PAW DFT in our DFT code, with a cutoff of 570 eV (around which the plane waves fade out), the Γ point alone, Gaussian smearing of 0.02 eV and a dipole correction. Each gas is one molecule in a box, at the same cutoff. Structures were converged on r²SCAN+rVV10's own forces, to 0.03 eV/Å unless a doubt says otherwise, by our optimiser, in which a learned potential only chooses the next point. Each energy is then a single point with a search for lower electronic states, magnetic ones included. The values in HSE06-D3(BJ), rev-vdW-DF2, RPBE and ωB97M-V are such single points on r²SCAN+rVV10's structures, and not those methods' own minima or saddles. RPBE has no dispersion term, so can put a state that dispersion binds, as it does a large adsorbed molecule, far too high.", "search": "Each changed surface was searched with the potential PET-MAD-S 1.6, learned from r²SCAN without spin, with D3(BJ) added, in 480 to 816 relaxations from random starts, short hot dynamics, ligands placed anew and hops of anions. Only forms in which every ligand is whole and bonded to the reacting atom, and no other metal atom has moved by over 1.6 Å, were counted. Those counts include a deeper search, from new starts and with more moves of anions, for the starting surface, the surface with 1 C₂H₅ on its Hf atom and 1 F fewer, the surface with 2 C₂H₅ on its Hf atom and 2 F fewer and the surface without its Hf atom and 4 F. The prepared surface stays the start unless DFT puts another form over 0.1 eV lower. A further search began from a form of the state before that DFT had relaxed. More starts were then made from these states' forms and their relatives' (with other ligands, or more or fewer, on this slab or a like one), and most were first relaxed and ranked with a second learned potential. Such a start led DFT to the given form of [the starting surface], [the surface with 1 C₂H₅ on its Hf atom and 1 F fewer], [the surface with 2 C₂H₅ on its Hf atom and 2 F fewer] and [the surface without its Hf atom and 4 F]. This record's counts and times leave out that ranking, and the starts that weren't kept. Molecules' shapes and spins were searched with the learned potential OrbMol-v2. DFT relaxed the lowest one or few of each, and its own lowest is given. A lower form may exist."}, "known_errors": ["This sort missed our check against the temperatures at which chlorosilanes and TiCl₄ begin to etch fluoride powders, which tests only an order. Over 17 cases, the energy of an atom's whole removal from one flat face in r²SCAN+rVV10 put 28 of 38 like pairs (74%) in the measured order, where the mark was 75% and chance gives 50%. Those cases rest on seven slabs, and no other ligand or sort of surface was tested.", "A search with twice the effort and another seed led DFT to a form of one of the changed surfaces over 0.1 eV lower in 11 of 46 repeated cases (by up to 1.33 eV). Those repeats were made without any deeper search. On halides, slabs with 1.5 to 2.1 times the atoms changed 12 cases' energies by 0.076 eV on average (2.1% of their mean size), and by at most 0.22. VASP, on the same structures and where it found the same total moments, changed 26 cases' energies by 0.035 eV on average (1.3% of their mean size), and by at most 0.18. A finer k-mesh changed 24 cases' energies by 0.007 eV on average (0.2% of their mean size), and by at most 0.08.", "With two or more ligands on the atom, one search alone can miss a far lower form. ", "Molecules and crystals passed our check of the changes between like cases, against measured or tabulated enthalpies, which include the vibrations that these energies lack. r²SCAN+rVV10's mean errors, with their shares of the enthalpies' mean size, were 0.17 eV (5%) for 19 sublimations of halides, 0.10 eV (9%) for 13 gaseous dimers and adducts, 0.31 eV (33%) for 9 gas reactions that each exchange two to four F for Cl (half of it from InF₃ alone) and 0.33 eV (35%) for 4 reactions that form gaseous acetylacetonates. In the first two groups its values mostly lie above the enthalpies. On r²SCAN+rVV10's structures the four shares were 4, 8, 50 and 52% in HSE06-D3(BJ); 11, 10, 39 and 46% in rev-vdW-DF2; 43, 42, 41 and 53% in RPBE; 4, 5, 35 and 24% in ωB97M-V.", "Energies are electronic ones, extrapolated to no smearing, with no zero-point, thermal or entropy terms and no spin–orbit coupling. They hold for this slab and coverage, and the slab's size wasn't varied for this case.", "These are differences between minima. No barrier was calculated, nor any decomposition of the ligands, and each gas is the one written molecule, though some would condense or form larger ones."], "doubts": ["Some of these results are doubtful; see the notes after them."], "values": [{"quantity": "energy to take up the last ligand from its acid", "definition": "[the surface with 1 C₂H₅ on its Hf atom and 1 F fewer] + C₂H₆ → [the surface with 2 C₂H₅ on its Hf atom and 2 F fewer] + HF", "eV": {"r²SCAN+rVV10": 2.34, "HSE06-D3(BJ)": 2.22, "rev-vdW-DF2": 2.31, "RPBE": 2.59, "ωB97M-V": 2.27}, "agreement": "The 4 methods with dispersion agree on the sign, and span 0.12 eV, or 5% of r²SCAN+rVV10's value. RPBE, without dispersion, has the same sign as r²SCAN+rVV10."}, {"quantity": "energy for the atom to leave with its ligands", "definition": "[the surface with 2 C₂H₅ on its Hf atom and 2 F fewer] → [the surface without its Hf atom and 4 F] + HfF₂(C₂H₅)₂", "eV": {"r²SCAN+rVV10": 2.95, "HSE06-D3(BJ)": 2.62, "rev-vdW-DF2": 2.03, "ωB97M-V": 3.05}}, {"quantity": "energy for the atom to leave as its plain halide", "definition": "[the starting surface] → [the surface without its Hf atom and 4 F] + HfF₄", "eV": {"r²SCAN+rVV10": 2.78, "HSE06-D3(BJ)": 2.59, "rev-vdW-DF2": 2.19, "RPBE": 1.03, "ωB97M-V": 2.87}, "agreement": "The 4 methods with dispersion agree on the sign, and span 0.68 eV, or 24% of r²SCAN+rVV10's value. RPBE, without dispersion, has the same sign as r²SCAN+rVV10."}, {"quantity": "energy of the whole removal from this site", "definition": "[the starting surface] + 2 C₂H₆ → [the surface without its Hf atom and 4 F] + HfF₂(C₂H₅)₂ + 2 HF", "eV": {"r²SCAN+rVV10": 7.63, "HSE06-D3(BJ)": 7.21, "rev-vdW-DF2": 6.9, "RPBE": 5.85, "ωB97M-V": 7.61}, "agreement": "The 4 methods with dispersion agree on the sign, and span 0.73 eV, or 10% of r²SCAN+rVV10's value. RPBE, without dispersion, has the same sign as r²SCAN+rVV10."}, {"quantity": "energy to take up the last ligand from another reagent", "definition": "[the surface with 1 C₂H₅ on its Hf atom and 1 F fewer] + Zn(C₂H₅)₂ → [the surface with 2 C₂H₅ on its Hf atom and 2 F fewer] + ZnF(C₂H₅)", "eV": {"r²SCAN+rVV10": 1.03, "HSE06-D3(BJ)": 1.0, "rev-vdW-DF2": 1.04, "ωB97M-V": 1.0}}, {"quantity": "energy of the whole removal from this site by that reagent", "definition": "[the starting surface] + 2 Zn(C₂H₅)₂ → [the surface without its Hf atom and 4 F] + HfF₂(C₂H₅)₂ + 2 ZnF(C₂H₅)", "eV": {"r²SCAN+rVV10": 5.0, "HSE06-D3(BJ)": 4.77, "rev-vdW-DF2": 4.37, "RPBE": 3.29, "ωB97M-V": 5.09}, "agreement": "The 4 methods with dispersion agree on the sign, and span 0.72 eV, or 14% of r²SCAN+rVV10's value. RPBE, without dispersion, has the same sign as r²SCAN+rVV10."}], "notes": ["With 1 C₂H₅, 1 of the surface's own O has changed site. That state's energy includes this, on which the methods can differ much.", "With 1 C₂H₅, the Hf atom has moved 6.4 Å from its place in the rebuilt surface.", "In the search for the surface with 2 C₂H₅ on its Hf atom and 2 F fewer, the learned potential met a form 1.03 eV below the given one, in which a ligand broke up or bonded to another atom than a metal's, and which DFT didn't calculate. That potential is unreliable where electrons pass to such a metal: it put a hydride on ZrF₄ 2.2 eV lower with its H moved to an F, which in r²SCAN+rVV10 is 2.7 eV higher.", "With 2 C₂H₅, a form with a ligand on a neighbouring atom may lie lower.", "With 2 C₂H₅, 1 of the surface's own O has changed site. That state's energy includes this, on which the methods can differ much.", "With 2 C₂H₅, the Hf atom has moved 6.4 Å from its place in the rebuilt surface."], "states": {"about": "All of these are r²SCAN+rVV10's, unless a key names another method. An atom's number is its place in the cell, and a bonded neighbour is any atom within about 1.3 times the sum of the covalent radii. A slab's gap and edges are those of the whole thin slab at its k-points, surface states and underside included, so they aren't the material's own. Where a molecule has no bound empty level, its LUMO is a state of its box. The dipole is the whole cell's, and is positive where its positive end is on top. Numbers differ from state to state. Positions are those of the reacting atom, its ligands and their bonded neighbours, or of the atoms around a vacancy, with the vacuum along +z.", "each": [{"state": "the starting surface", "formula": "Hf₃₆O₄₈F₄₈", "other_starts_relaxed_by_dft_lie_higher_by_eV": [0.22, 0.35, 0.62, 0.67, 0.68, 0.76, 0.77, 0.9, 1.19], "bonded_neighbours_Å": {"Hf112": "F127 1.88, F131 1.89, F95 1.89, F125 2.19, F130 2.20, F128 2.22"}, "bonds_that_tie_it_to_the_surface_Å": {"Hf112": [2.19, 2.2, 2.22]}, "bader_charges_e": {"Hf112": 2.85}, "gap_eV": {"r²SCAN+rVV10": 5.09, "HSE06-D3(BJ)": 6.27}, "band_edges_from_the_vacuum_eV": {"r²SCAN+rVV10": {"highest_filled": -9.91, "lowest_empty": -4.83}, "HSE06-D3(BJ)": {"highest_filled": -10.78, "lowest_empty": -4.51}}, "dipole_e_Å": -0.24, "positions_Å": "F95 0.26 -3.77 18.75; Hf112 -0.50 -2.18 18.07; F125 -1.22 -0.74 16.59; F127 -1.98 -1.86 19.19; F128 0.85 -2.43 16.33; F130 -1.84 -3.41 16.84; F131 0.70 -0.86 18.68"}, {"state": "the surface with 1 C₂H₅ on its Hf atom and 1 F fewer", "formula": "Hf₃₆C₂H₅O₄₈F₄₇", "other_starts_relaxed_by_dft_lie_higher_by_eV": [0.29, 0.35, 0.42, 0.59, 0.63, 1.23, 1.24, 1.24, 1.26], "bonded_neighbours_Å": {"Hf112": "F100 1.88, F131 2.11, F127 2.14, F122 2.19, F124 2.20, C132 2.16, C133 2.59, H137 2.21"}, "bonds_that_tie_it_to_the_surface_Å": {"Hf112": [2.11, 2.14, 2.19, 2.2]}, "ligands'_bonds_to_metal_atoms_Å": ["C₂H₅: C132–Hf112 2.16, C133–Hf112 2.59"], "rise_from_its_starting_place_Å": -0.49, "bader_charges_e": {"Hf112": 2.66, "C132": -0.42, "sum over the ligands": -0.4}, "gap_eV": {"r²SCAN+rVV10": 2.52, "HSE06-D3(BJ)": 3.43}, "dipole_e_Å": 0.15}, {"state": "the surface with 2 C₂H₅ on its Hf atom and 2 F fewer", "formula": "Hf₃₆C₄H₁₀O₄₈F₄₆", "other_starts_relaxed_by_dft_lie_higher_by_eV": [0.46, 0.54, 0.55, 0.77, 0.79, 2.01, 2.04, 2.17, 2.21], "bonded_neighbours_Å": {"Hf111": "F126 2.15, F130 2.16, F123 2.19, F121 2.22, C131 2.17, C138 2.17, C132 2.61, C139 2.61, H143 2.23, H136 2.23"}, "bonds_that_tie_it_to_the_surface_Å": {"Hf111": [2.15, 2.16, 2.19, 2.22]}, "ligands'_bonds_to_metal_atoms_Å": ["C₂H₅: C131–Hf111 2.17, C132–Hf111 2.61", "C₂H₅: C138–Hf111 2.17, C139–Hf111 2.61"], "rise_from_its_starting_place_Å": -0.48, "bader_charges_e": {"Hf111": 2.48, "C131": -0.42, "C138": -0.41, "sum over the ligands": -0.86}, "gap_eV": {"r²SCAN+rVV10": 2.48, "HSE06-D3(BJ)": 3.38}, "band_edges_from_the_vacuum_eV": {"r²SCAN+rVV10": {"highest_filled": -6.21, "lowest_empty": -3.72}, "HSE06-D3(BJ)": {"highest_filled": -6.81, "lowest_empty": -3.43}}, "dipole_e_Å": 0.5, "positions_Å": "Hf111 -5.54 1.74 17.59; F121 -4.25 3.01 16.30; F123 -6.91 3.14 16.62; F126 -4.29 0.66 16.22; F130 -7.14 0.43 16.96; C131 -4.96 0.28 19.09; C132 -3.54 0.83 18.99; H133 -5.04 -0.74 18.72; H134 -5.37 0.33 20.09; H135 -2.83 0.12 18.56; H136 -3.43 1.73 18.33; H137 -3.16 1.20 19.94; C138 -5.60 3.27 19.13; C139 -7.02 2.80 19.46; H140 -4.93 3.20 19.99; H141 -5.58 4.29 18.74; H142 -7.13 2.46 20.49; H143 -7.35 1.90 18.87; H144 -7.78 3.54 19.23"}, {"state": "C₂H₆", "formula": "C₂H₆", "bonded_neighbours_Å": {"H1": "C2 1.09"}, "bader_charges_e": {"H1": -0.02, "C2": 0.06}}, {"state": "HF", "formula": "HF", "bonded_neighbours_Å": {"H1": "F2 0.92"}, "bader_charges_e": {"H1": 0.72, "F2": -0.72}}, {"state": "the surface without its Hf atom and 4 F", "formula": "Hf₃₅O₄₈F₄₄", "other_starts_relaxed_by_dft_lie_higher_by_eV": [0.29, 0.32, 0.35, 0.35, 0.69, 0.93, 1.0, 1.0, 1.02, 1.18], "bonded_neighbours_Å": {"F124": "Hf105 1.89", "F126": "Hf111 1.89", "F121": "Hf103 1.89", "Hf105": "F124 1.89, F100 2.22, O93 2.11, O110 2.14, O88 2.18, O86 2.21, O80 2.23", "F123": "Hf106 1.90", "Hf112": "F127 1.87, F116 2.10, F99 2.22, F113 2.43, O85 2.05, O110 2.12, O88 2.14", "Hf106": "F123 1.90, F119 2.18, O89 2.10, O108 2.12, O85 2.14, O91 2.23, O79 2.27"}, "gap_eV": {"r²SCAN+rVV10": 5.04, "HSE06-D3(BJ)": 6.23}, "dipole_e_Å": -0.01, "positions_Å": "Hf105 -3.50 9.35 14.50; Hf106 2.61 13.06 14.53; Hf112 -0.61 10.79 15.18; F121 -6.46 10.78 16.63; F123 2.82 12.85 16.41; F124 -3.72 9.42 16.38; F126 -7.11 7.24 16.94"}, {"state": "HfF₂(C₂H₅)₂", "formula": "HfC₄H₁₀F₂", "other_starts_relaxed_by_dft_lie_higher_by_eV": [0.01], "bonded_neighbours_Å": {"Hf1": "F2 1.90, F3 1.90, C11 2.19, C4 2.19"}, "bader_charges_e": {"Hf1": 2.46, "F2": -0.71, "F3": -0.71, "C4": -0.47, "C11": -0.47}, "homo_lumo_gap_eV": {"r²SCAN+rVV10": 4.87, "HSE06-D3(BJ)": 5.84}, "positions_Å": "Hf1 7.11 8.91 7.77; F2 6.39 7.69 6.51; F3 6.25 10.59 7.91; C4 7.11 7.90 9.71; C5 8.09 6.72 9.67; H6 6.10 7.55 9.96; H7 7.39 8.60 10.51; H8 7.83 6.00 8.88; H9 8.10 6.15 10.61; H10 9.12 7.04 9.48; C11 9.22 9.29 7.35; C12 9.84 10.02 8.55; H13 9.33 9.89 6.44; H14 9.75 8.35 7.15; H15 9.34 10.97 8.75; H16 10.90 10.26 8.39; H17 9.79 9.43 9.46"}, {"state": "HfF₄", "formula": "HfF₄", "bonded_neighbours_Å": {"Hf1": "F5 1.89, F2 1.89, F4 1.89, F3 1.89"}, "bader_charges_e": {"Hf1": 2.78, "F5": -0.69}}, {"state": "Zn(C₂H₅)₂", "formula": "ZnC₄H₁₀", "bonded_neighbours_Å": {"Zn1": "C2 1.93, C9 1.93"}, "bader_charges_e": {"Zn1": 0.78, "C9": -0.31}}, {"state": "ZnF(C₂H₅)", "formula": "ZnC₂H₅F", "bonded_neighbours_Å": {"Zn1": "F2 1.74, C3 1.90"}, "bader_charges_e": {"Zn1": 0.99, "F2": -0.72, "C3": -0.27}}]}, "notes_on_the_results": {"doubts": ["In the surface with 1 C₂H₅ on its Hf atom and 1 F fewer, 4 atoms that lay over 6 Å from the site have moved by over 0.9 Å, so its energy includes a wider rearrangement, and may depend on the cell.", "In the surface with 2 C₂H₅ on its Hf atom and 2 F fewer, 3 atoms that lay over 6 Å from the site have moved by over 0.9 Å, so its energy includes a wider rearrangement, and may depend on the cell."]}, "run_times": ["r²SCAN+rVV10 relaxation in our DFT code, with the learned potential PET-MAD choosing the steps, 46 runs (127 to 144 atoms): 49 to 416 s each on 16 vCPUs (AMD EPYC, AMD EPYC 9755, Intel Xeon).", "r²SCAN+rVV10 single point in our DFT code, with a search for lower electronic states, 46 runs (127 to 144 atoms): 107 to 658 s each on 16 vCPUs (AMD EPYC, AMD EPYC 9755, Intel Xeon).", "search for low forms with the learned potential PET-MAD and D3(BJ), 12 runs (127 to 144 atoms): 1,073 to 7,821 s each on 16 vCPUs (AMD EPYC, Intel Xeon).", "search for low forms with the learned potential PET-MAD and D3(BJ), 2 runs (132 atoms): 2,645 to 3,143 s each on 32 vCPUs (AMD EPYC).", "rev-vdW-DF2 single point in our DFT code, with a search for lower electronic states, 5 runs (127 to 144 atoms): 71 to 239 s each on 16 vCPUs (AMD EPYC, AMD EPYC 9755).", "RPBE single point in our DFT code, with a search for lower electronic states, 5 runs (127 to 144 atoms): 51 to 153 s each on 16 vCPUs (AMD EPYC, AMD EPYC 9755).", "HSE06-D3(BJ) single point in our DFT code, with a search for lower electronic states, 5 runs (127 to 144 atoms): 23 to 27 s each on one H100.", "ωB97M-V single point in our DFT code, with a search for lower electronic states, 5 runs (127 to 144 atoms): 56 to 77 s each on one H100.", "search for a molecule's low forms with the learned potential OrbMol-v2, 6 runs (2 to 17 atoms): 11 to 43 s each on 8 vCPUs (AMD EPYC, Intel Xeon).", "r²SCAN+rVV10 relaxation of a molecule in our DFT code, with the learned potential OrbMol-v2 choosing the steps, 7 runs (2 to 17 atoms): 12 to 55 s each on 16 vCPUs (AMD EPYC).", "r²SCAN+rVV10 single point of a molecule in our DFT code, with a search for lower electronic states, 7 runs (2 to 17 atoms): 32 to 105 s each on 8 vCPUs (AMD EPYC).", "rev-vdW-DF2 single point of a molecule in our DFT code, with a search for lower electronic states, 6 runs (2 to 17 atoms): 18 to 64 s each on 8 vCPUs (AMD EPYC).", "RPBE single point of a molecule in our DFT code, with a search for lower electronic states, 6 runs (2 to 17 atoms): 9 to 37 s each on 8 vCPUs (AMD EPYC).", "HSE06-D3(BJ) single point of a molecule in our DFT code, with a search for lower electronic states, 2 runs (2 to 8 atoms): 19 to 24 s each on 8 vCPUs (AMD EPYC).", "ωB97M-V single point of a molecule in our DFT code, with a search for lower electronic states, 2 runs (2 to 8 atoms): 65 to 66 s each on 8 vCPUs (AMD EPYC).", "HSE06-D3(BJ) single point of a molecule in our DFT code, with a search for lower electronic states, 4 runs (5 to 17 atoms): 10 to 14 s each on one H200.", "ωB97M-V single point of a molecule in our DFT code, with a search for lower electronic states, 3 runs (9 to 17 atoms): 15 to 20 s each on one H200.", "ωB97M-V single point of a molecule in our DFT code, with a search for lower electronic states (5 atoms): 17 s on one H100."]}